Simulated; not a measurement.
{"material": "amorphous SiO₂/largely crystalline HfO₂ with an oxide layer of 75% Zr and 25% Na", "family": "dipole layers between amorphous silica and largely crystalline hafnia", "design": {"dopant": "Zr", "codopant": "Na", "share": 25}, "added_cations_1e14_per_cm2": {"Na": 1.81, "Zr": 5.44}, "method": "Learned potentials made this structure. NEP89 quenched the two films, and PET-MAD relaxed them, and then, with every mass set to 25 u, melted the middle of the stack at 5000 K, held it at 3200 K for 4.5 ps, cooled it to 1400 K in 9 ps and then to 100 K, and relaxed it. r²SCAN at 500 eV (PAW, Γ point, dipole correction) then relaxed it for up to 12 steps, towards 0.12 eV/Å. Atoms tagged 0 stayed where the potentials put them, and those tagged 2 moved as one body. The undoped stacks' and crystalline oxides' values were calculated beforehand in the DFT code, with the same PAW files. A threshold shift is the vacuum step of a blank, which is the same stack with a layer of HfO₂, less this stack's.", "check_against_measurements": "This method missed its check: for six elements, differences between mean shifts were 0.32 V off, where 0.25 was allowed and predicting no change gives 0.44. That supports a large change's direction, and not its size. The other quantities are unchecked. No measured shift was compared for Na. No measured shift was compared for Zr.", "limits": "There is no silicon channel, gate metal or fixed charge, and the layer was put at the interface by hand. The potentials have no explicit long-range electrostatics. PET-MAD's energies favour large dipoles more than r²SCAN's do, so it probably exaggerates differences between layers. The slab's free faces can set its gap. The melt's height is fixed by an assumed volume for each oxide, which the added thickness mostly repeats.", "note": "This is one small glass. Its step scatters from glass to glass by 0.6 to 1.2 V, depending on the layer, so only the mean of many is a prediction. A state's shares are as the DFT code divides it among the atoms, and another division would give other shares.", "zero_of_the_shifts": "The blank only adds HfO₂ to HfO₂, which should shift nothing, yet its vacuum step lies 0.26 ± 0.05 V from that of the stack with no layer, for an unknown cause. So the zero of these shifts is unsure by about that much, and those from the blank were mostly more negative than the measured ones.", "threshold_shift_of_all_cells_V": {"mean": -0.462, "standard_error": 0.076, "cells": 128, "mean_from_the_stack_with_no_layer": -0.198}, "r2SCAN": {"vacuum_step_hafnia_less_silica_eV": -0.343, "slab_gap_eV": 4.28, "highest_filled_state_shares": {"O": 0.95, "Si": 0.0, "Hf": 0.05, "Na": 0.0, "Zr": 0.0}, "lowest_empty_state_shares": {"O": 0.36, "Si": 0.02, "Hf": 0.09, "Na": 0.01, "Zr": 0.53}, "threshold_shift_V": -1.486, "largest_force_left_eV_per_angstrom": 0.549, "dopants": {"Na": {"effective_coordination_number": 3.92, "oxygen_bond_angstrom": 2.375, "share_of_its_oxygens_on_Si": 0.89, "share_of_its_oxygens_on_Hf": 0.22}, "Zr": {"effective_coordination_number": 5.02, "oxygen_bond_angstrom": 2.069, "share_of_its_oxygens_on_Si": 0.38, "share_of_its_oxygens_on_Hf": 0.58}}, "Si_O_Si_bridges": 43, "oxygens_on_one_Si": 10, "O_O_bonds": 0}, "structure_from_the_learned_potentials": {"cell_angstrom": [10.5, 10.5, 29.0], "elements": "O O Si O O Si O O O O Si Si O Si O O Si Si Si O Si O O O Si Si O O O O Si Si O O O O Si O O O O O Si O Si Si O Si O O O O Si O O O O O O O O Si O Si Si Si O O Si O O O O O Hf O O O O O O Hf Hf Hf Hf O Hf Hf O O O O O O O Hf O Hf O O O O O O Hf O Hf Hf O O Hf O Hf O O O O O Hf Hf Hf O O Hf O O O Hf O O O Hf Hf O O Hf O O O O Hf Hf O O O O Na Zr O O O Zr O O Zr O O O Zr O Na O O Zr Zr", "tags": "100111001101111001110010100101000110100000010100001100010110011111110101211221212111122111112222212112211222112221221111111122221112212212112222111111111111111111111", "positions_angstrom": [[6.711, 5.854, 19.505], [4.109, 6.675, 7.516], [1.584, 4.051, 8.039], [2.417, 7.86, 14.74], [7.274, 5.999, 11.124], [2.375, 3.164, 10.768], [2.352, 7.379, 5.763], [8.678, 5.124, 7.656], [3.419, 2.127, 10.08], [8.206, 3.838, 9.636], [1.629, 8.667, 6.484], [6.333, 6.838, 12.193], [0.916, 8.95, 13.0], [2.118, 8.663, 9.617], [7.951, 10.416, 12.794], [1.655, 8.47, 8.11], [7.398, 9.168, 8.572], [2.384, 9.125, 13.729], [8.635, 10.229, 11.335], [4.968, 5.914, 12.375], [3.836, 0.393, 6.341], [2.869, 3.189, 7.571], [5.206, 1.05, 14.054], [0.127, 3.354, 7.875], [4.74, 2.496, 14.625], [7.943, 5.652, 6.292], [7.91, 9.407, 5.472], [1.132, 7.863, 10.571], [6.96, 10.434, 7.652], [3.604, 8.131, 10.047], [5.672, 6.67, 7.936], [6.789, 10.482, 6.031], [5.194, 10.15, 5.791], [2.212, 10.292, 9.788], [5.818, 8.228, 11.531], [5.534, 3.272, 6.698], [0.206, 7.99, 11.883], [0.074, 8.82, 5.996], [6.182, 8.06, 8.632], [6.534, 6.389, 6.605], [7.602, 4.289, 5.42], [2.514, 9.981, 6.089], [3.943, 3.288, 6.342], [4.7, 10.428, 10.531], [9.007, 8.393, 6.198], [4.417, 8.938, 11.207], [3.984, 0.674, 7.947], [2.973, 6.073, 6.51], [8.116, 2.613, 7.323], [3.692, 1.853, 5.587], [1.244, 2.342, 11.533], [1.774, 4.176, 9.653], [9.042, 3.619, 8.171], [3.614, 4.779, 5.688], [7.008, 1.477, 5.387], [6.574, 4.008, 17.831], [8.846, 6.849, 5.645], [3.542, 9.061, 12.569], [9.756, 3.521, 12.742], [8.65, 8.45, 7.796], [5.913, 5.393, 8.904], [3.579, 0.637, 9.523], [9.443, 1.161, 11.123], [10.295, 2.079, 12.244], [4.83, 4.321, 12.139], [6.905, 4.768, 10.089], [10.334, 6.544, 12.43], [5.906, 3.801, 11.009], [7.038, 2.917, 6.157], [7.702, 9.907, 10.004], [1.665, 5.462, 7.261], [5.216, 3.61, 13.542], [0.438, 5.872, 23.607], [1.502, 5.766, 19.3], [2.678, 4.245, 19.542], [8.078, 7.613, 21.598], [5.358, 0.617, 21.793], [0.882, 5.531, 15.08], [8.123, 2.361, 23.552], [4.009, 9.597, 19.771], [0.433, 2.372, 23.612], [5.279, 9.141, 18.21], [2.485, 7.486, 19.406], [7.4, 7.239, 15.598], [5.333, 5.854, 18.024], [0.431, 9.374, 23.613], [6.83, 4.112, 23.18], [8.023, 7.53, 19.396], [1.374, 7.875, 17.62], [3.616, 1.139, 17.648], [6.762, 9.298, 19.638], [6.694, 2.335, 19.668], [8.078, 4.11, 21.594], [8.123, 9.358, 23.558], [5.357, 4.117, 21.79], [1.58, 7.623, 23.184], [0.108, 0.62, 21.796], [2.588, 0.614, 19.447], [2.828, 7.628, 21.597], [3.991, 2.303, 19.947], [9.147, 0.552, 18.044], [8.078, 0.609, 21.6], [5.357, 7.62, 21.792], [5.699, 2.536, 15.99], [5.177, 2.437, 18.27], [0.106, 7.622, 21.797], [4.242, 2.368, 22.079], [6.829, 7.613, 23.182], [6.29, 0.605, 17.809], [9.038, 3.669, 17.708], [1.578, 0.622, 23.187], [8.127, 5.857, 23.553], [9.494, 2.367, 22.081], [9.241, 2.385, 19.963], [5.681, 2.366, 23.607], [2.874, 9.374, 23.557], [3.999, 4.169, 17.982], [1.485, 2.554, 19.342], [7.972, 4.155, 19.496], [10.45, 9.322, 18.235], [10.39, 2.173, 18.163], [8.112, 1.468, 15.466], [1.459, 9.312, 19.705], [7.757, 0.573, 19.522], [2.829, 4.12, 21.594], [2.879, 5.872, 23.548], [2.876, 2.375, 23.555], [9.496, 5.866, 22.08], [1.221, 0.478, 17.866], [9.199, 7.78, 17.784], [4.037, 7.484, 18.08], [9.492, 9.369, 22.084], [6.827, 0.612, 23.184], [9.262, 9.315, 19.953], [5.685, 5.866, 23.604], [4.246, 5.869, 22.075], [9.154, 5.806, 19.965], [0.108, 4.117, 21.796], [3.994, 5.856, 19.992], [0.582, 2.405, 16.289], [1.583, 4.12, 23.182], [4.241, 9.37, 22.082], [5.68, 9.365, 23.61], [2.828, 0.626, 21.6], [2.425, 10.482, 14.567], [10.426, 1.124, 13.547], [4.014, 6.26, 14.716], [6.202, 0.259, 15.677], [9.446, 8.843, 11.399], [3.244, 2.679, 15.107], [7.548, 9.289, 15.343], [0.696, 7.443, 15.799], [3.294, 4.014, 11.799], [8.187, 4.761, 14.975], [9.892, 5.242, 13.88], [6.639, 7.653, 17.709], [6.922, 7.092, 13.642], [10.445, 9.491, 15.879], [9.208, 10.482, 14.604], [9.32, 7.07, 15.018], [6.115, 1.253, 11.954], [5.835, 5.962, 16.063], [4.945, 9.428, 16.256], [2.149, 1.259, 16.052], [7.709, 3.382, 16.187]]}, "structure_after_r2SCAN": {"cell_angstrom": [10.5, 10.5, 29.0], "elements": "O O Si O O Si O O O O Si Si O Si O O Si Si Si O Si O O O Si Si O O O O Si Si O O O O Si O O O O O Si O Si Si O Si O O O O Si O O O O O O O O Si O Si Si Si O O Si O O O O O Hf O O O O O O Hf Hf Hf Hf O Hf Hf O O O O O O O Hf O Hf O O O O O O Hf O Hf Hf O O Hf O Hf O O O O O Hf Hf Hf O O Hf O O O Hf O O O Hf Hf O O Hf O O O O Hf Hf O O O O Na Zr O O O Zr O O Zr O O O Zr O Na O O Zr Zr", "tags": "100111001101111001110010100101000110100000010100001100010110011111110101211221212111122111112222212112211222112221221111111122221112212212112222111111111111111111111", "positions_angstrom": [[6.59, 5.443, 19.175], [4.109, 6.675, 7.516], [1.584, 4.051, 8.039], [2.748, 7.542, 14.527], [7.348, 5.882, 11.107], [2.418, 3.13, 10.715], [2.352, 7.379, 5.763], [8.678, 5.124, 7.656], [3.494, 2.101, 10.063], [8.206, 3.79, 9.618], [1.629, 8.667, 6.484], [6.394, 6.741, 12.132], [1.023, 8.367, 12.999], [2.23, 8.616, 9.573], [8.076, 10.329, 12.731], [1.655, 8.47, 8.11], [7.398, 9.168, 8.572], [2.568, 8.747, 13.479], [8.752, 10.091, 11.284], [5.036, 5.812, 12.326], [3.836, 0.393, 6.341], [2.869, 3.189, 7.571], [5.167, 0.801, 13.662], [0.127, 3.354, 7.875], [4.562, 2.147, 14.345], [7.943, 5.652, 6.292], [7.91, 9.407, 5.472], [1.331, 7.713, 10.505], [6.96, 10.434, 7.652], [3.759, 8.097, 9.79], [5.672, 6.67, 7.936], [6.789, 10.482, 6.031], [5.194, 10.15, 5.791], [2.299, 10.234, 9.832], [5.948, 8.108, 11.388], [5.534, 3.272, 6.698], [0.263, 7.718, 11.702], [0.074, 8.82, 5.996], [6.182, 8.06, 8.632], [6.534, 6.389, 6.605], [7.602, 4.289, 5.42], [2.514, 9.981, 6.089], [3.943, 3.288, 6.342], [4.825, 10.369, 10.428], [9.007, 8.393, 6.198], [4.579, 8.83, 10.99], [3.984, 0.674, 7.947], [2.973, 6.073, 6.51], [8.116, 2.613, 7.323], [3.692, 1.853, 5.587], [1.285, 2.263, 11.4], [1.805, 4.17, 9.637], [9.042, 3.619, 8.171], [3.614, 4.779, 5.688], [7.008, 1.477, 5.387], [6.39, 3.544, 17.607], [8.846, 6.849, 5.645], [3.618, 8.786, 12.275], [9.68, 3.192, 12.61], [8.65, 8.45, 7.796], [5.913, 5.393, 8.904], [3.642, 0.602, 9.529], [9.526, 0.999, 10.921], [10.37, 1.836, 12.076], [4.831, 4.226, 12.103], [6.901, 4.704, 10.06], [10.271, 6.235, 11.957], [5.9, 3.724, 10.952], [7.038, 2.917, 6.157], [7.74, 9.814, 10.011], [1.665, 5.462, 7.261], [5.161, 3.415, 13.466], [0.31, 5.412, 23.173], [1.402, 5.371, 18.885], [2.537, 3.825, 19.102], [7.95, 7.154, 21.164], [5.23, 0.158, 21.359], [0.99, 5.26, 14.618], [7.995, 1.902, 23.118], [3.86, 9.113, 19.306], [0.305, 1.912, 23.178], [5.162, 8.72, 17.718], [2.408, 7.067, 18.962], [7.726, 6.962, 15.457], [5.233, 5.399, 17.71], [0.303, 8.915, 23.179], [6.702, 3.653, 22.746], [7.881, 7.101, 18.997], [1.241, 7.425, 17.215], [3.484, 0.591, 17.24], [6.599, 8.851, 19.227], [6.538, 1.824, 19.309], [7.95, 3.651, 21.16], [7.994, 8.899, 23.124], [5.229, 3.658, 21.356], [1.452, 7.164, 22.75], [-0.02, 0.16, 21.362], [2.463, 0.157, 19.038], [2.7, 7.169, 21.163], [3.801, 1.842, 19.527], [8.983, 0.099, 17.571], [7.95, 0.15, 21.166], [5.229, 7.161, 21.358], [5.458, 2.15, 15.737], [5.039, 1.954, 17.895], [-0.022, 7.163, 21.363], [4.114, 1.909, 21.645], [6.701, 7.154, 22.748], [6.161, 0.156, 17.398], [8.833, 3.304, 17.259], [1.45, 0.163, 22.753], [7.999, 5.398, 23.119], [9.366, 1.908, 21.647], [9.104, 1.927, 19.513], [5.553, 1.906, 23.173], [2.746, 8.914, 23.123], [3.879, 3.73, 17.582], [1.317, 2.247, 18.738], [7.844, 3.713, 19.102], [10.364, 8.893, 17.794], [10.152, 1.781, 17.698], [7.897, 1.431, 15.139], [1.326, 8.848, 19.29], [7.61, 0.104, 19.082], [2.701, 3.661, 21.16], [2.751, 5.413, 23.114], [2.748, 1.916, 23.121], [9.368, 5.407, 21.646], [1.041, 0.103, 17.576], [8.987, 7.35, 17.248], [3.931, 7.032, 17.567], [9.364, 8.91, 21.65], [6.699, 0.153, 22.75], [9.131, 8.838, 19.49], [5.557, 5.407, 23.17], [4.118, 5.41, 21.641], [9.03, 5.371, 19.513], [-0.02, 3.658, 21.362], [3.894, 5.443, 19.555], [0.142, 1.619, 15.714], [1.455, 3.661, 22.748], [4.113, 8.91, 21.648], [5.552, 8.906, 23.176], [2.7, 0.167, 21.166], [2.576, 10.134, 14.237], [10.62, 0.757, 13.244], [4.583, 6.453, 14.632], [6.222, -0.074, 15.248], [9.63, 8.752, 11.279], [3.03, 2.241, 14.76], [7.782, 9.135, 15.19], [0.879, 7.175, 15.274], [3.287, 3.997, 11.757], [8.364, 4.767, 14.788], [9.932, 5.016, 13.517], [6.508, 7.222, 17.338], [6.917, 7.02, 13.588], [10.623, 9.257, 15.612], [9.33, 10.543, 14.616], [9.508, 6.962, 14.514], [6.347, 1.23, 11.724], [6.155, 5.317, 15.824], [5.053, 8.95, 15.716], [1.974, 0.768, 15.682], [7.358, 3.376, 15.781]]}, "run_times": ["melt and quench of 2 cells with the learned potential PET-MAD, 64 runs (165 atoms): 2,110 to 6,546 s each on 4 vCPUs (AMD EPYC, Intel Xeon).", "r²SCAN relaxation, 128 runs (165 atoms): 109 to 1,124 s each on 16 vCPUs (AMD EPYC, Intel Xeon).", "HSE06 single point, 4 runs (165 atoms): 453 to 757 s each on 16 vCPUs (AMD EPYC)."]}